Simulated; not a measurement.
{"formula": "ZnIrF6", "space_group": "R-3", "property": "surface energy and band edges", "of": {"face": "(0 0 0 1)", "terminations": ["3 F, with Ir at 1.14 Å beneath it as cut", "Zn, with 3 F at 1.16 Å beneath it as cut"]}, "method": {"name": "r²SCAN on a slab, with HSE06 for the band edges that are marked so", "program": "dft", "known_error": "Magnets with a gap are untested, and on ten faces of other crystals ionisation energies were on average 0.8 eV too low in r²SCAN and 0.4 eV off in HSE06, and up to 1.7 and 1.1 too low."}, "notes": ["The slab was started in the crystal's magnetic order, and no other was tried at the face.", "The moments are sizes, for each element's outermost atoms, however deep those lie. Each is within a sphere whose radius is about 0.4 of its atom's shortest bond, so a change in that bond at the face changes the value by that alone.", "The cut breaks 13.9 Zn–F (2.02 Å) bonds per nm², for the two new faces together.", "The slab's two sides differ, so its energy and stress are their means, and any pair of numbers is in the order of the terminations.", "The slab's atoms weren't shaken in DFT, so any distortion that orders the orbitals at the face may have been missed. In our tests with a U on six faces whose ions have a choice of orbitals, shaking lowered two surface energies, by 12 and 23%.", "The slab is bare and stoichiometric. A learned potential (PET-OMat) chose its cut and starting positions, from which r²SCAN relaxed it, with its middle held. A reconstruction may have been missed.", "The remaining notes are on the crystal's structure and ground state.", "With spin–orbit coupling a gap in r²SCAN is usually too narrow, so it needn't be nearer the real one than the gap without.", "The magnetic orders were compared without spin–orbit coupling, which is strong on Ir, and can change which is lowest.", "r²SCAN can choose the wrong magnetic order, or give one to a crystal that really has none."], "caution": "Some of these results are doubtful; see the notes after them.", "values": {"mean_surface_energy_J_per_m2": 0.66, "ionisation_energy_eV": [8.45, 7.82], "electron_affinity_eV": [7.98, 7.35], "ionisation_energy_hse06_eV": [9.59, 9.83], "electron_affinity_hse06_eV": [7.49, 7.73], "mean_tensile_surface_stress_averaged_over_directions_N_per_m": -1.6, "outer_atoms_move_out_from_slab_middle_A": [{"F": -0.12}, {"Zn": -2.04}], "moment_within_spheres_of_topmost_atoms_μB": [{"Ir": 0.86}, {"Ir": 0.04}], "their_moment_within_spheres_in_the_crystal_μB": [{"Ir": 0.52}, {"Ir": 0.52}]}, "structure": {"cell": {"a": 4.993, "c": 13.801}, "sites": [["Zn", "3a", 0, 0, 0], ["Ir", "3b", 0, 0, 0.5], ["F", "18f", 0.0097, 0.3592, 0.2491]], "relaxed_in": "r²SCAN", "starting_structure": "a calculated one, made by putting other elements into a structure from the Materials Project or the Crystallography Open Database and relaxing it with the learned potential PET-OMat", "slab": {"atoms": 40, "thickness_A": 23.0, "surface_cell": {"a": 4.99, "b": 4.99, "gamma": 120.0}}}, "ground_state": {"method": "r²SCAN", "program": "dft", "energy_above_hull_meV_per_atom": 0, "magnetic_order": "ferromagnetic", "kind_of_order_is_decided_in_this_method": false}, "notes_on_the_results": {"notes": ["Those differ slightly, which adds to the error of any difference between the runs, and can by itself fail a check.", "Relaxing forms new Zn–F bonds of 2.13 Å in place of severed ones.", "It moves Zn atoms by up to 2.0 Å, so the values are of a face that has rearranged, and may no longer end as it was cut.", "HSE06 was run on a mesh that is coarse for a slab with no gap, so its band edges are less sure.", "HSE06 changes the step in potential across the face by 0.9 eV, far more than usual, so its band edges are less sure.", "The values leave out spin–orbit coupling, which takes the crystal's gap from 0.48 to 0.34 eV, and can move both band edges.", "Another cut of this face gives 0.56 J/m².", "The remaining notes are on the crystal's structure and ground state.", "The magnetic order is undecided, since the lowest states are too close to rank with confidence.", "Without a U, the gap in r²SCAN of a compound with moments on an open d shell can be several times too narrow.", "Spin–orbit coupling takes the ground state's largest spin moment from 0.52 to 0.30 μB."]}, "run_times": {"this_property": ["The learned potential PET-OMat, first guess at the structure, which DFT may not use (8 atoms): 12 s on 4 vCPUs (AMD EPYC).", "The learned potential PET-OMat, screening and relaxations of candidate slabs, 3 runs (at most 96 atoms): from 2.0 min (1 face) to 8.4 min (14 faces) on 16 vCPUs (AMD EPYC), summing to 13 min.", "r²SCAN relaxation in a fixed cell, 12 runs (spin-polarised, cell with vacuum): from 43 s (24 atoms, 25 k-points, 7 steps) to 5.0 min (80 atoms, 40 k-points, 5 steps) on 16 vCPUs, summing to 24 min.", "r²SCAN single point (24 atoms, 110 k-points, spin-polarised, cell with vacuum): 5 s on one H100 GPU.", "r²SCAN single point, 3 runs (8 atoms, spin-polarised): from 26 s (324 k-points) to 2.9 min (1,980 k-points) on 4 vCPUs, summing to 3.8 min.", "r²SCAN single point, 19 runs (spin-polarised): from 15 s (24 atoms, 25 k-points, cell with vacuum) to 9.0 min (40 atoms, 110 k-points, cell with vacuum) on 16 vCPUs, summing to 43 min.", "r²SCAN single point with band energies, 4 runs (spin-polarised, cell with vacuum): from 2.1 min (40 atoms, 121 k-points, bands at 14 k-points) to 8.3 min (80 atoms, 77 k-points, bands at 29 k-points) on 16 vCPUs, summing to 19 min.", "r²SCAN single point with band energies, 2 runs (8 atoms, bands at 1 k-point, spin-polarised): 8 s (81 k-points) and 11 s (6×6×6 k-mesh) on 4 vCPUs (AMD EPYC).", "HSE06 single point with band energies (8 atoms, 81 k-points, bands at 3 k-points, spin-polarised): 14 s on 16 vCPUs (AMD EPYC).", "HSE06 single point, 4 runs (spin-polarised, cell with vacuum): from 2.2 min (24 atoms, 25 k-points) to 9.9 min (48 atoms, 15 k-points) on 16 vCPUs (AMD EPYC), summing to 19 min.", "r²SCAN single point (40 atoms, 36 k-points, spin-polarised, cell with vacuum): 10 min on 16 vCPUs (AMD EPYC).", "r²SCAN relaxation in a fixed cell (24 atoms, 25 k-points, spin-polarised, cell with vacuum, 7 steps): 4.2 min on 16 vCPUs (AMD EPYC).", "Together these used 36 vCPU-hours and 5 s of an H100.", "These runs were for 5 cuts of its faces together."]}}